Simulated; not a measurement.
{"formula": "Ca8Rh2Pd", "space_group": "Cm", "property": "relaxed structure and formation energy", "method": {"name": "r²SCAN", "program": "dft", "known_error": "On alloys and other crystals with few anions or none in our tests, it missed measured formation enthalpies by 0.05 eV per atom and volumes by 1.5% on average. Its competing phases and elements may have used any of our builds. Put on one zero, their energies agreed within 0.13 meV per atom in nine of ten, but about one magnetic run in fifty ended in another state."}, "notes": ["A learned potential took the relaxation's first steps, and DFT finished it. No distortion of lower symmetry was looked for, except any that an order of spins or orbitals brings, so the crystal may be unstable against one.", "The hull is built from a list of measured and predicted phases of these elements, in the same method. Most of those were relaxed by a learned potential and then loosely by DFT, which in a few left the potential's cell as it was.", "In our tests the cohesive energies of 22 transition metals missed by 0.4 eV per atom on average, and a compound carries its elements' errors in proportion.", "The states at the Fermi level are averaged over about 0.1 eV.", "A label such as Ca1 counts that element's sites, in the structure's order.", "The formation energy is relative to fcc Ca, fcc Rh and fcc Pd (ferromagnetic in r²SCAN, unlike the real metal; the moments lower that metal by about 10 meV per Pd atom).", "Our list of phases has no other structure of this formula, so none was compared."], "structure": {"cell": {"a": 8.685, "b": 12.851, "c": 6.15, "beta": 108.04}, "sites": [["Ca", "2a", 0, 0, 0], ["Ca", "2a", 0.2708, 0, 0.5982], ["Ca", "4b", 0.128, 0.2833, 0.7887], ["Ca", "4b", 0.339, 0.3654, 0.3784], ["Ca", "4b", 0.4281, 0.1359, 0.1856], ["Rh", "4b", 0.1396, 0.1858, 0.3032], ["Pd", "2a", 0.6285, 0, 0.977]], "relaxed_in": "r²SCAN", "before_relaxation": {"source": "a calculated one from the Alexandria database", "space_group": "Cm", "cell": {"a": 8.753, "b": 12.943, "c": 6.07, "beta": 107.91}, "sites": [["Ca", "2a", 0, 0, 0], ["Ca", "2a", 0.2687, 0, 0.6031], ["Ca", "4b", 0.1274, 0.2802, 0.7931], ["Ca", "4b", 0.3367, 0.3665, 0.3812], ["Ca", "4b", 0.428, 0.1348, 0.1916], ["Rh", "4b", 0.1375, 0.1859, 0.305], ["Pd", "2a", 0.6276, 0, 0.9699]]}}, "values": {"formation_energy_eV_per_atom": -0.299, "energy_above_hull_meV_per_atom": 71, "cohesive_energy_eV_per_atom": 3.18, "band_gap_eV": 0.0, "states_at_fermi_level_per_eV_per_atom": 0.61, "unenhanced_sommerfeld_coefficient_mJ_per_K2_per_mol_of_atoms": 1.44, "density_g_per_cm3": 3.22, "volume_Å3_per_atom": 29.67, "magnetic_order": "none", "dimensions_of_bonding": 3, "is_polar": true, "nearest_neighbours_Å": {"Ca–Rh": 2.84, "Ca–Pd": 3.02}, "neighbours": {"Ca1 and Ca2": "2 Rh at 3.00 to 3.04 Å, 1 Pd at 3.19 to 3.26 Å and 12 Ca at 3.52 to 4.16 Å", "Ca3": "1 Pd at 3.02 Å, 2 Rh at 3.27 and 3.38 Å and 6 Ca at 3.52 to 3.72 Å", "Ca4": "2 Rh at 2.84 and 2.87 Å, 1 Pd at 3.10 Å and 7 Ca at 3.36 to 3.70 Å", "Ca5": "2 Rh at 2.89 Å, 1 Pd at 3.02 Å and 9 Ca at 3.36 to 3.94 Å", "Rh": "8 Ca at 2.84 to 3.38 Å", "Pd": "8 Ca at 3.02 to 3.26 Å"}, "lowest_mixture_of_other_formulas": [{"formula": "Ca3Rh", "space_group": "Pnma", "share_of_atoms": 0.485, "formation_energy_eV_per_atom": -0.305, "structure_is_by_analogy": true}, {"formula": "Ca7Pd3", "space_group": "Pnma", "share_of_atoms": 0.303, "formation_energy_eV_per_atom": -0.503, "structure_is_by_analogy": true}, {"formula": "Ca5Rh2", "space_group": "C2/c", "share_of_atoms": 0.212, "formation_energy_eV_per_atom": -0.333, "structure_is_from": "Alexandria"}], "energy_above_that_mixture_meV_per_atom": 71}, "notes_on_the_results": {"notes": ["No lower state came from starting with parallel or opposed spins."]}, "run_times": {"relaxation_and_ground_state": ["The learned potential PET-MAD, first guess at the structure, which DFT may not use (11 atoms): 12 s on 4 vCPUs (AMD EPYC).", "r²SCAN single point, 2 runs (11 atoms): 21 s (96 k-points, light settings) and 53 s (30 k-points, spin-polarised) on 4 vCPUs (AMD EPYC).", "r²SCAN single point, 12 runs (11 atoms): from 15 s to 40 s (both of those: 96 k-points, spin-polarised, light settings) on 16 vCPUs (AMD EPYC), summing to 4.6 min.", "r²SCAN relaxation (11 atoms, 135 k-points, 4 steps): 20 s on 16 vCPUs (AMD EPYC).", "r²SCAN single point with band energies (11 atoms, 150 k-points, bands at 209 k-points): 39 s on 16 vCPUs (AMD EPYC).", "Together these used 95 vCPU-minutes."]}}